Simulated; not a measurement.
{"formula": "CmPt2", "space_group": "Fd-3m", "property": "surface energy and work function", "of": {"face": "(1 0 0)", "termination": "half a plane of Cm, with 2 Pt at 0.96 Å beneath it as cut"}, "method": {"name": "r²SCAN on a slab", "program": "dft", "known_error": "In our r²SCAN tests on four faces of Fe and Ni, work functions were 0.25 to 1.0 eV too low, and Fe's mean surface energy matched measurement; other magnets' are untested."}, "notes": ["The slab was started in the crystal's magnetic order, and no other was tried at the face.", "The surface stress is rough: in our test on one face of a metal, it went from 0.8 to 1.9 N/m with the mesh and the thickness.", "The moments are sizes, for each element's outermost atoms, however deep those lie. Each is within a sphere whose radius is about 0.4 of its atom's shortest bond, so a change in that bond at the face changes the value by that alone.", "The cut leaves half of one plane on each side, and a face that ends in a whole plane can have very different values.", "The cut breaks 33.7 Cm–Pt (3.19 Å), 13.5 Pt–Pt (2.72 Å) and 6.7 Cm–Cm (3.34 Å) bonds per nm², for the two new faces together.", "The slab is bare and stoichiometric. A learned potential (PET-OMat, with Pu for Cm) chose its cut and starting positions, from which r²SCAN relaxed it. A reconstruction may have been missed, and no other thickness was tried.", "The values leave out spin–orbit coupling.", "The remaining notes are on the crystal's structure and ground state.", "Nearly all the compounds of Cm from which the hull is built are copies of like elements' compounds, so a missing competing phase is likelier than usual.", "r²SCAN can choose the wrong magnetic order in a metal."], "caution": "Some of these results are doubtful; see the notes after them.", "values": {"surface_energy_J_per_m2": 1.51, "work_function_eV": 3.43, "tensile_surface_stress_averaged_over_directions_N_per_m": 1.2, "outer_atoms_move_out_from_slab_middle_A": {"Cm": -0.21}, "moment_within_spheres_of_topmost_atoms_μB": {"Cm": 6.74}, "their_moment_within_spheres_in_the_crystal_μB": {"Cm": 6.87}}, "structure": {"origin_choice": 2, "cell": {"a": 7.706}, "sites": [["Cm", "8a", 0.125, 0.125, 0.125], ["Pt", "16d", 0.5, 0.5, 0.5]], "relaxed_in": "r²SCAN", "starting_structure": "a measured one from the Crystallography Open Database", "slab": {"atoms": 72, "thickness_A": 11.6, "surface_cell": {"a": 10.9, "b": 10.9, "gamma": 90.0}}}, "ground_state": {"method": "r²SCAN", "program": "dft", "energy_above_hull_meV_per_atom": 0, "magnetic_order": "antiferromagnetic"}, "notes_on_the_results": {"notes": ["Relaxing moves Cm atoms by up to 1.1 Å, so the values are of a face that has rearranged, and may no longer end as it was cut.", "Another cut of this face gives 1.74 J/m², as the mean of its two sides."]}, "run_times": {"this_property": ["The learned potential PET-OMat, first guess at the structure, which DFT may not use (12 atoms): 8 s on 4 vCPUs (AMD EPYC).", "The learned potential PET-OMat, screening and relaxations of candidate slabs, 3 runs (at most 96 atoms): from 51 s (1 face) to 1.8 min (7 faces) on 16 vCPUs, summing to 3.6 min.", "r²SCAN relaxation in a fixed cell, 5 runs (spin-polarised, cell with vacuum): from 4.9 min (24 atoms, 49 k-points, 5 steps) to 2.9 h (48 atoms, 28 k-points, 17 steps) on 16 vCPUs (AMD EPYC), summing to 5.4 h.", "r²SCAN relaxation in a fixed cell, 2 runs (72 atoms, 16 k-points, spin-polarised, cell with vacuum): 2.3 h (9 steps) and 4.9 h (12 steps) on 32 vCPUs (AMD EPYC).", "r²SCAN single point, 6 runs (spin-polarised): from 97 s (12 atoms, 800 k-points) to 43 min (36 atoms, 60 k-points, cell with vacuum) on 16 vCPUs (AMD EPYC), summing to 66 min.", "r²SCAN single point, 7 runs (spin-polarised): from 4.7 min (24 atoms, 425 k-points) to 2.4 h (72 atoms, 30 k-points, cell with vacuum) on 32 vCPUs, summing to 5.0 h.", "Together these used 495 vCPU-hours.", "These runs were for 7 cuts of its faces together."]}}